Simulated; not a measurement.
{"formula": "GeN2", "space_group": "Pa-3", "property": "shifts of the vibrations at Γ with pressure", "method": {"name": "harmonic modes at Γ, from force constants by perturbation theory in r²SCAN, in cells with 2% less and more volume, with the shape and atoms relaxed", "program": "The DFT code, with our own scripts for the modes and their slopes", "known_error": "In our tests on 14 insulators without moments, half of 62 measured slopes, all under 10 cm⁻¹ per GPa, were met within 0.4, and nine in ten within 1.1."}, "notes": ["A Grüneisen parameter is −d ln ν/d ln V, and a slope is that times the frequency over the bulk modulus, both at zero pressure and 0 K.", "Polar modes are taken at their transverse frequencies.", "In our tests, two codes' Grüneisen parameters differed by up to 0.15 for lines above 170 cm⁻¹, and mostly by up to 0.4 for those from 90 to 150, and none under 90 was compared.", "The remaining notes are on the crystal's structure and ground state.", "The gap in r²SCAN is typically 20 to 30% too narrow, by our tests."], "values": {"highest_mode_slope_cm-1_per_GPa": 3.8, "highest_mode_gruneisen_parameter": 1.06, "least_gruneisen_parameter_of_modes_from_50_cm-1": 0.77, "modes": [{"frequency_cm-1": 227, "symmetry": "Tu", "allowed_in": "infrared", "gruneisen_parameter": 1.02, "slope_cm-1_per_GPa": 0.8, "kinetic_energy_and_motion": "Ge 94%"}, {"frequency_cm-1": 233, "symmetry": "Eu", "allowed_in": "neither Raman nor infrared", "gruneisen_parameter": 1.08, "slope_cm-1_per_GPa": 0.9, "kinetic_energy_and_motion": "Ge 96%"}, {"frequency_cm-1": 239, "symmetry": "Au", "allowed_in": "neither Raman nor infrared", "gruneisen_parameter": 1.09, "slope_cm-1_per_GPa": 0.9, "kinetic_energy_and_motion": "Ge 92%"}, {"frequency_cm-1": 309, "symmetry": "Tu", "allowed_in": "infrared", "gruneisen_parameter": 1.32, "slope_cm-1_per_GPa": 1.5, "kinetic_energy_and_motion": "Ge 97%"}, {"frequency_cm-1": 450, "symmetry": "Tu", "allowed_in": "infrared", "gruneisen_parameter": 1.82, "slope_cm-1_per_GPa": 3.0, "kinetic_energy_and_motion": "N 71%, Ge 29%; shifts N₂ groups"}, {"frequency_cm-1": 537, "symmetry": "Tu", "allowed_in": "infrared", "gruneisen_parameter": 1.53, "slope_cm-1_per_GPa": 3.0, "kinetic_energy_and_motion": "N 92%; shifts N₂ groups"}, {"frequency_cm-1": 561, "symmetry": "Eu", "allowed_in": "neither Raman nor infrared", "gruneisen_parameter": 1.95, "slope_cm-1_per_GPa": 4.0, "kinetic_energy_and_motion": "N 96%; shifts N₂ groups"}, {"frequency_cm-1": 582, "symmetry": "Au", "allowed_in": "neither Raman nor infrared", "gruneisen_parameter": 0.96, "slope_cm-1_per_GPa": 2.0, "kinetic_energy_and_motion": "N 92%; shifts N₂ groups"}, {"frequency_cm-1": 651, "symmetry": "Tu", "allowed_in": "infrared", "gruneisen_parameter": 1.5, "slope_cm-1_per_GPa": 3.6, "kinetic_energy_and_motion": "N 99%; shifts N₂ groups"}, {"frequency_cm-1": 684, "symmetry": "Tg", "allowed_in": "Raman", "gruneisen_parameter": 1.27, "slope_cm-1_per_GPa": 3.2, "kinetic_energy_and_motion": "N 100%; turns N₂ groups"}, {"frequency_cm-1": 746, "symmetry": "Tg", "allowed_in": "Raman", "gruneisen_parameter": 0.9, "slope_cm-1_per_GPa": 2.5, "kinetic_energy_and_motion": "N 100%; turns N₂ groups"}, {"frequency_cm-1": 767, "symmetry": "Eg", "allowed_in": "Raman", "gruneisen_parameter": 0.77, "slope_cm-1_per_GPa": 2.2, "kinetic_energy_and_motion": "N 100%; turns N₂ groups"}, {"frequency_cm-1": 965, "symmetry": "Ag", "allowed_in": "Raman", "gruneisen_parameter": 1.1, "slope_cm-1_per_GPa": 3.9, "kinetic_energy_and_motion": "N 100%; stretches N–N"}, {"frequency_cm-1": 983, "symmetry": "Tg", "allowed_in": "Raman", "gruneisen_parameter": 1.06, "slope_cm-1_per_GPa": 3.8, "kinetic_energy_and_motion": "N 100%; stretches N–N"}], "bulk_modulus_GPa": 274}, "measured": ["Measured: bulk modulus 284 GPa."], "structure": {"cell": {"a": 4.678}, "sites": [["Ge", "4a", 0, 0, 0], ["N", "8c", 0.4103, 0.4103, 0.4103]], "relaxed_in": "r²SCAN", "starting_structure": "a calculated one from the Open Quantum Materials Database"}, "ground_state": {"method": "r²SCAN", "program": "dft", "energy_above_hull_meV_per_atom": 325, "magnetic_order": "none"}, "notes_on_the_results": {"notes": ["A separate calculation of its harmonic spectrum, by frozen waves, found no imaginary mode at its own wavevectors."]}, "run_times": {"this_property": ["r²SCAN relaxation in a fixed cell (12 atoms, 432 k-points, 1 step): 5 s on 4 vCPUs (AMD EPYC).", "r²SCAN relaxation in a fixed cell, 2 runs (12 atoms, 432 k-points, 3 steps): 11 to 13 s each on 4 vCPUs (AMD EPYC).", "r²SCAN DFPT Γ-point phonons with their ground state, 3 runs (12 atoms, 5×5×5 k-mesh): 12 to 15 s each on 16 vCPUs (AMD EPYC), summing to 40 s.", "Together these used 13 vCPU-minutes."]}}